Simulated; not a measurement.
{"material": "amorphous SiO₂/largely crystalline HfO₂ with an oxide layer of 75% Ga and 25% Y", "family": "dipole layers between amorphous silica and largely crystalline hafnia", "design": {"dopant": "Ga", "codopant": "Y", "share": 25}, "added_cations_1e14_per_cm2": {"Ga": 5.44, "Y": 1.81}, "method": "Learned potentials made this structure. NEP89 quenched the two films, and PET-MAD relaxed them, and then, with every mass set to 25 u, melted the middle of the stack at 5000 K, held it at 3200 K for 4.5 ps, cooled it to 1400 K in 9 ps and then to 100 K, and relaxed it. r²SCAN at 500 eV (PAW, Γ point, dipole correction) then relaxed it for up to 12 steps, towards 0.12 eV/Å. Atoms tagged 0 stayed where the potentials put them, and those tagged 2 moved as one body. The undoped stacks' and crystalline oxides' values were calculated beforehand in the DFT code, with the same PAW files. A threshold shift is the vacuum step of a blank, which is the same stack with a layer of HfO₂, less this stack's.", "check_against_measurements": "This method missed its check: for six elements, differences between mean shifts were 0.32 V off, where 0.25 was allowed and predicting no change gives 0.44. That supports a large change's direction, and not its size. The other quantities are unchecked. No measured shift was compared for Ga. Measured with Y alone, in other stacks: −0.14 V for 0.1 nm of its oxide, and −0.22 V for 0.7 nm (Zheng et al., IEEE Transactions on Electron Devices, 2022).", "limits": "There is no silicon channel, gate metal or fixed charge, and the layer was put at the interface by hand. The potentials have no explicit long-range electrostatics. PET-MAD's energies favour large dipoles more than r²SCAN's do, so it probably exaggerates differences between layers. The slab's free faces can set its gap. The melt's height is fixed by an assumed volume for each oxide, which the added thickness mostly repeats.", "note": "This is one small glass. Its step scatters from glass to glass by 0.6 to 1.2 V, depending on the layer, so only the mean of many is a prediction. A state's shares are as the DFT code divides it among the atoms, and another division would give other shares.", "zero_of_the_shifts": "The blank only adds HfO₂ to HfO₂, which should shift nothing, yet its vacuum step lies 0.26 ± 0.05 V from that of the stack with no layer, for an unknown cause. So the zero of these shifts is unsure by about that much, and those from the blank were mostly more negative than the measured ones. This layer's mean shift is negative from the blank and positive from the stack with no layer, so the calculation doesn't show which way it moves a threshold.", "threshold_shift_of_all_cells_V": {"mean": -0.03, "standard_error": 0.063, "cells": 128, "mean_from_the_stack_with_no_layer": 0.234}, "r2SCAN": {"vacuum_step_hafnia_less_silica_eV": -1.909, "slab_gap_eV": 3.855, "highest_filled_state_shares": {"O": 0.95, "Si": 0.03, "Hf": 0.0, "Ga": 0.01, "Y": 0.01}, "lowest_empty_state_shares": {"O": 0.53, "Si": 0.03, "Hf": 0.22, "Ga": 0.18, "Y": 0.04}, "threshold_shift_V": 0.249, "largest_force_left_eV_per_angstrom": 0.094, "dopants": {"Ga": {"effective_coordination_number": 3.89, "oxygen_bond_angstrom": 1.843, "share_of_its_oxygens_on_Si": 0.5, "share_of_its_oxygens_on_Hf": 0.44}, "Y": {"effective_coordination_number": 4.46, "oxygen_bond_angstrom": 2.234, "share_of_its_oxygens_on_Si": 0.4, "share_of_its_oxygens_on_Hf": 0.5}}, "Si_O_Si_bridges": 41, "oxygens_on_one_Si": 14, "O_O_bonds": 0}, "structure_from_the_learned_potentials": {"cell_angstrom": [10.5, 10.5, 29.0], "elements": "O O O O O O Si O O O O Si O Si O O O O O O Si Si O O O Si O O Si Si O O Si O O O Si Si O O O Si O Si O Si O O O O O Si Si Si O O Si Si O Si O Si O Si O O O Si O O O Si O Hf Hf O O Hf O Hf Hf O O Hf O O Hf O O O O O Hf Hf Hf O O O O O O Hf O Hf O O O Hf O Hf O Hf Hf Hf O O Hf O O O O O O Hf O O O O O O O O Hf O O O Hf Hf O O Hf Hf O O O Ga O O Ga Ga O O Ga Ga Ga O O O O O O O Y Y", "tags": "01110010100100101010101110010100001011001011010001100111001001001101110112221122112222222111111122212222122211122111112121111222112112212122211111111111111111111111", "positions_angstrom": [[5.513, 0.102, 5.7], [9.749, 0.486, 9.9], [0.369, 5.206, 14.998], [5.81, 7.238, 10.92], [1.048, 9.253, 6.464], [4.401, 6.578, 8.588], [4.37, 3.391, 9.794], [0.268, 1.223, 5.659], [5.356, 4.025, 15.36], [9.171, 1.807, 7.645], [7.974, 6.078, 5.531], [3.915, 3.453, 14.848], [6.774, 4.021, 6.509], [9.333, 6.546, 8.273], [7.204, 2.52, 11.627], [2.059, 8.61, 8.778], [9.624, 8.716, 11.371], [5.366, 3.629, 8.591], [9.445, 6.568, 9.869], [2.837, 3.448, 9.151], [4.964, 7.75, 9.597], [8.251, 4.642, 6.31], [4.53, 4.579, 10.879], [9.86, 6.262, 12.442], [3.697, 3.638, 13.243], [6.03, 10.327, 8.714], [4.247, 4.987, 6.546], [6.484, 0.279, 10.185], [10.263, 1.562, 8.798], [2.168, 8.548, 10.357], [8.074, 7.434, 7.718], [4.642, 2.486, 6.292], [9.298, 1.867, 6.025], [9.106, 3.44, 5.588], [10.136, 0.551, 12.46], [2.879, 0.58, 6.199], [6.042, 1.407, 11.33], [0.469, 6.178, 16.235], [4.71, 0.629, 8.174], [7.489, 8.835, 5.604], [1.198, 1.614, 14.239], [4.408, 0.924, 6.584], [1.3, 7.299, 10.928], [0.543, 1.872, 12.809], [7.22, 0.104, 7.661], [3.474, 4.764, 12.086], [5.75, 8.758, 8.477], [9.016, 5.047, 7.699], [2.831, 7.26, 6.643], [1.565, 2.119, 11.545], [1.472, 9.864, 10.988], [1.318, 0.357, 6.58], [1.547, 7.996, 7.37], [1.65, 3.276, 10.358], [3.89, 6.227, 12.664], [1.992, 4.563, 11.369], [7.268, 7.373, 6.285], [4.265, 6.544, 6.966], [5.764, 0.628, 12.68], [5.257, 3.793, 6.978], [1.049, 0.831, 8.116], [5.28, 7.126, 12.498], [5.643, 7.14, 6.324], [7.098, 10.354, 6.049], [4.71, 2.059, 10.632], [3.772, 8.47, 10.485], [0.276, 7.023, 7.653], [10.37, 10.148, 11.14], [4.864, 8.59, 13.132], [0.287, 2.968, 9.503], [8.124, 0.929, 5.387], [10.184, 7.162, 11.189], [1.666, 0.319, 17.276], [0.456, 2.001, 23.182], [0.457, 7.256, 23.18], [5.709, 3.154, 23.604], [9.92, 7.386, 16.123], [5.756, 3.326, 18.215], [9.21, 8.405, 23.605], [9.207, 9.841, 22.076], [0.419, 0.484, 19.13], [0.792, 8.228, 18.575], [2.201, 8.403, 23.606], [7.456, 7.257, 23.185], [7.456, 0.752, 21.596], [3.956, 0.751, 21.594], [2.207, 4.59, 22.084], [5.707, 8.405, 23.613], [9.207, 5.963, 23.554], [5.738, 4.705, 19.93], [8.191, 2.115, 18.623], [2.159, 5.497, 19.814], [5.638, 8.439, 17.897], [2.322, 8.852, 17.457], [7.384, 0.585, 19.548], [9.199, 10.223, 20.021], [7.46, 3.478, 21.789], [3.956, 6.003, 21.598], [0.46, 5.994, 21.601], [8.299, 9.607, 15.592], [0.458, 3.468, 21.791], [3.956, 7.254, 23.185], [5.704, 0.714, 23.55], [2.205, 9.838, 22.075], [5.89, 7.246, 19.493], [0.456, 8.718, 21.782], [2.209, 5.961, 23.555], [5.708, 4.594, 22.079], [7.462, 4.601, 17.782], [4.093, 0.759, 19.441], [9.68, 10.484, 17.533], [5.706, 9.842, 22.081], [9.21, 4.592, 22.083], [7.498, 6.012, 19.283], [0.152, 5.366, 17.673], [9.274, 4.888, 19.886], [9.55, 3.518, 18.11], [8.961, 7.369, 19.116], [2.204, 3.15, 23.612], [5.796, 1.981, 19.732], [3.957, 3.476, 21.794], [9.958, 3.117, 12.883], [0.418, 2.403, 18.99], [4.09, 6.06, 19.526], [7.16, 7.261, 17.159], [9.205, 0.711, 23.549], [3.957, 8.725, 21.796], [0.456, 0.744, 21.597], [7.893, 1.343, 14.366], [6.426, 1.831, 16.836], [7.455, 6.004, 21.601], [7.173, 9.788, 17.986], [8.88, 8.615, 17.277], [9.207, 3.153, 23.609], [5.705, 5.963, 23.553], [5.584, 9.939, 19.938], [7.457, 2.007, 23.178], [0.315, 6.419, 19.484], [7.456, 8.725, 21.794], [2.205, 0.709, 23.547], [3.956, 2.003, 23.18], [8.308, 1.097, 16.342], [4.071, 2.142, 17.954], [4.672, 7.265, 15.977], [6.451, 6.681, 13.512], [4.879, 0.923, 16.446], [2.819, 4.36, 15.596], [9.503, 2.666, 16.36], [8.016, 2.762, 13.229], [4.233, 8.723, 14.821], [2.272, 10.295, 19.823], [4.217, 10.051, 17.69], [3.523, 5.811, 16.381], [2.077, 0.771, 15.521], [9.817, 4.891, 13.589], [2.632, 9.429, 15.387], [3.66, 7.734, 18.491], [5.514, 9.912, 15.489], [8.099, 4.407, 14.117], [3.712, 1.812, 15.267], [4.449, 5.048, 17.82], [1.964, 6.876, 16.494], [6.787, 5.65, 15.377], [6.968, 9.837, 13.808]]}, "structure_after_r2SCAN": {"cell_angstrom": [10.5, 10.5, 29.0], "elements": "O O O O O O Si O O O O Si O Si O O O O O O Si Si O O O Si O O Si Si O O Si O O O Si Si O O O Si O Si O Si O O O O O Si Si Si O O Si Si O Si O Si O Si O O O Si O O O Si O Hf Hf O O Hf O Hf Hf O O Hf O O Hf O O O O O Hf Hf Hf O O O O O O Hf O Hf O O O Hf O Hf O Hf Hf Hf O O Hf O O O O O O Hf O O O O O O O O Hf O O O Hf Hf O O Hf Hf O O O Ga O O Ga Ga O O Ga Ga Ga O O O O O O O Y Y", "tags": "01110010100100101010101110010100001011001011010001100111001001001101110112221122112222222111111122212222122211122111112121111222112112212122211111111111111111111111", "positions_angstrom": [[5.513, 0.102, 5.7], [9.741, 0.53, 9.925], [0.266, 5.227, 14.825], [5.839, 7.255, 10.871], [1.048, 9.253, 6.464], [4.401, 6.578, 8.588], [4.358, 3.41, 9.773], [0.268, 1.223, 5.659], [5.308, 4.077, 15.413], [9.171, 1.807, 7.645], [7.974, 6.078, 5.531], [3.906, 3.582, 14.718], [6.774, 4.021, 6.509], [9.333, 6.546, 8.273], [7.115, 2.554, 11.448], [2.059, 8.61, 8.778], [9.605, 8.781, 11.334], [5.366, 3.629, 8.591], [9.44, 6.593, 9.863], [2.837, 3.448, 9.151], [4.966, 7.756, 9.569], [8.251, 4.642, 6.31], [4.535, 4.652, 10.788], [9.77, 6.391, 12.438], [3.854, 3.696, 13.103], [6.03, 10.327, 8.714], [4.247, 4.987, 6.546], [6.418, 0.254, 10.208], [10.263, 1.562, 8.798], [2.168, 8.565, 10.352], [8.074, 7.434, 7.718], [4.642, 2.486, 6.292], [9.298, 1.867, 6.025], [9.106, 3.44, 5.588], [10.176, 0.578, 12.474], [2.879, 0.58, 6.199], [5.945, 1.43, 11.287], [0.259, 6.306, 15.97], [4.71, 0.629, 8.174], [7.489, 8.835, 5.604], [1.084, 1.951, 14.182], [4.408, 0.924, 6.584], [1.28, 7.34, 10.945], [0.475, 1.986, 12.715], [7.22, 0.104, 7.661], [3.491, 4.831, 11.996], [5.75, 8.758, 8.477], [9.016, 5.047, 7.699], [2.831, 7.26, 6.643], [1.546, 2.154, 11.492], [1.487, 9.895, 10.976], [1.318, 0.357, 6.58], [1.547, 7.996, 7.37], [1.641, 3.307, 10.313], [3.886, 6.291, 12.6], [1.99, 4.598, 11.331], [7.268, 7.373, 6.285], [4.265, 6.544, 6.966], [5.688, 0.733, 12.682], [5.257, 3.793, 6.978], [1.049, 0.831, 8.116], [5.252, 7.217, 12.419], [5.643, 7.14, 6.324], [7.098, 10.354, 6.049], [4.607, 2.068, 10.614], [3.769, 8.458, 10.463], [0.276, 7.023, 7.653], [10.393, 10.188, 11.142], [4.782, 8.703, 12.92], [0.282, 2.993, 9.46], [8.124, 0.929, 5.387], [10.157, 7.23, 11.168], [1.547, 0.528, 17.08], [0.25, 2.278, 22.874], [0.251, 7.532, 22.872], [5.503, 3.431, 23.295], [9.56, 7.362, 15.84], [5.465, 3.573, 17.852], [9.004, 8.682, 23.297], [9.001, 10.117, 21.768], [0.237, 0.73, 18.872], [0.502, 8.41, 18.143], [1.995, 8.68, 23.298], [7.25, 7.534, 22.877], [7.25, 1.028, 21.287], [3.75, 1.028, 21.285], [2.001, 4.866, 21.775], [5.501, 8.682, 23.304], [9.001, 6.24, 23.246], [5.518, 4.942, 19.606], [8.176, 2.212, 18.344], [1.953, 5.697, 19.554], [5.46, 8.642, 17.596], [2.128, 9.049, 17.155], [7.174, 0.795, 19.242], [9.006, 10.427, 19.721], [7.254, 3.754, 21.481], [3.75, 6.279, 21.29], [0.254, 6.271, 21.292], [8.197, 9.709, 15.392], [0.252, 3.745, 21.483], [3.75, 7.53, 22.876], [5.498, 0.99, 23.242], [1.999, 10.115, 21.767], [5.667, 7.471, 19.209], [0.25, 8.995, 21.474], [2.003, 6.238, 23.247], [5.502, 4.871, 21.771], [7.296, 4.747, 17.497], [3.884, 1.027, 19.13], [9.599, 10.641, 17.236], [5.5, 10.119, 21.773], [9.004, 4.869, 21.774], [7.264, 6.225, 18.959], [0.018, 5.533, 17.432], [9.08, 5.099, 19.587], [9.414, 3.693, 17.849], [8.766, 7.56, 18.91], [1.998, 3.427, 23.303], [5.635, 2.218, 19.372], [3.751, 3.753, 21.486], [9.848, 3.189, 12.638], [0.341, 2.642, 18.698], [3.869, 6.309, 19.233], [6.986, 7.373, 16.983], [8.999, 0.988, 23.241], [3.751, 9.002, 21.488], [0.25, 1.021, 21.289], [7.85, 1.403, 14.152], [6.309, 1.902, 16.688], [7.249, 6.28, 21.293], [7.066, 9.894, 17.751], [8.795, 8.76, 17.095], [9.001, 3.43, 23.3], [5.499, 6.24, 23.245], [5.372, 10.192, 19.641], [7.251, 2.284, 22.87], [0.099, 6.61, 19.201], [7.25, 9.002, 21.486], [1.999, 0.985, 23.239], [3.749, 2.28, 22.871], [8.22, 1.242, 16.129], [3.8, 2.45, 17.719], [4.421, 7.528, 15.793], [6.416, 6.892, 13.489], [4.851, 0.994, 16.127], [2.759, 4.558, 15.264], [9.333, 2.874, 16.09], [7.919, 2.822, 13.029], [4.083, 8.918, 14.559], [2.07, 10.501, 19.558], [4.075, 10.299, 17.398], [3.302, 6.053, 16.073], [1.984, 1.007, 15.362], [9.715, 4.912, 13.424], [2.498, 9.668, 15.12], [3.418, 7.999, 18.256], [5.459, 9.95, 15.287], [7.97, 4.469, 13.895], [3.652, 1.953, 15.084], [4.197, 5.322, 17.53], [1.725, 7.085, 16.15], [6.832, 5.73, 15.268], [6.963, 9.838, 13.62]]}, "run_times": ["melt and quench of 2 cells with the learned potential PET-MAD, 64 runs (164 atoms): 2,656 to 9,174 s each on 4 vCPUs (AMD EPYC, Intel Xeon).", "r²SCAN relaxation, 128 runs (164 atoms): 116 to 869 s each on 16 vCPUs (AMD EPYC, Intel Xeon).", "HSE06 single point, 4 runs (164 atoms): 796 to 1,583 s each on 16 vCPUs (Intel Xeon)."]}